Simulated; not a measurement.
{"property": "hyperfine couplings of a paramagnetic defect, as ESR and ENDOR would see them", "host": "silicon", "formula": "Si", "defect": "Cd on a site of Si", "symbol": "Cd_Si", "charge": -1, "spin_S": "1/2", "method": "Every coupling is calculated by DFT, and not measured, in the plane-wave PAW program VASP 6.6.1 (a patched build), with the tensors as in Szász, Hornos, Marsman and Gali (Phys. Rev. B 88, 075202). Each is under its method's name: the screened hybrid HSE06; DD-PBE0, an unscreened hybrid with a share of 1/ε∞ = 0.089 of exact exchange (with ε∞ from HSE06 in our DFT code); the meta-GGA r²SCAN; or the GGA PBEsol. With less exact exchange a trapped carrier tends to spread further. The cell has 216 sites, on r²SCAN's lattice from our DFT code, with the Γ point alone, a cutoff of 400 eV and the PAW files Cd_GW and Si_GW. The starting structure and the spin came from an earlier search over sites, shapes and spins, in r²SCAN and HSE06 in our DFT code. That state was first relaxed more tightly in HSE06 in that program. HSE06 relaxed it at that spin, aiming at forces under 0.05 eV/Å. Each method was then made self-consistent at that one structure and spin, from HSE06's orbitals. To show the one k-point's error, which is probably smaller in the hybrids, PBEsol was also run on a 2×2×2 Monkhorst–Pack mesh. It leaves out the frozen core's polarisation at Cd and Si. The calculation is scalar-relativistic, with no spin–orbit coupling, and so has no g shift and no orbital term. It has no vibrations either. Nuclear spins, moments and abundances are from EasySpin's table, after Stone (IAEA INDC(NDS)-0658 and 0650).", "lab_check": "For nuclei other than transition-metal guests' own, the method passed its check against 73 measured couplings of 45 centres: HSE06's median error in a coupling's size was 7%, with 65 within 30%. DD-PBE0's was 7%, r²SCAN's 10% and PBEsol's 19%. HSE06's median error in 16 measured quadrupole couplings' sizes was 8%, and 58 of 71 centres had the point group of their source's model. Signs weren't checked, and many of the measured values were read from abstracts or from others' tables. Another 8 measured centres have no finished calculation.", "known_error": "In tests in HSE06 on a few centres, the largest coupling of the atom with the most spin changed by up to 7% in a cell twice as large (5 centres, in SiC, AlN, Si₃N₄ and HfO₂), by up to 3% with a higher cutoff and finer grids (9 centres), and by under 1% when relaxed further (10). In the first two of those tests, weaker couplings changed by up to 11% and 6%. All of those were at the Γ point. For five more centres in smaller cells of InGaZnO₄, In₂O₃ and ZnO, three of them at a mean-value point, the higher cutoff and finer grids changed none by over 4%. In narrower gaps the spin reaches further, and the errors are larger: for Se⁺ in Si, in PBEsol, 512 sites on a mesh changed the nearest Si's coupling by about 20%, and a weaker one by over a factor of two. Each PAW file was tested on a few small radicals or free ions, against all-electron X2C in PySCF in the same functional, with the coupling's operator by our own code. Each isotope below has VASP's error in a for the worst test with s-like spin, and for the worst with pure p or d spin, whose a comes from polarisation alone, where there was such a test. Those errors are percentages of the all-electron HSE06 value, and a positive one lies on the side away from zero. With p or d spin, much of r²SCAN's and PBEsol's difference from HSE06 in a is this error in the core's treatment, so b and the atoms' spins compare the functionals more fairly. The field gradients weren't tested in that way. Quadrupole couplings of B, Zn, Ga, Ge and In may be somewhat off. Searching 47 defects again, with three times the random moves, found a state that was over 0.1 eV lower at 5 of their 154 stable charges (3%), all in oxides.", "definitions": "Couplings are for H = S·A·I, with the state's whole spin S, and include the sign of the isotope's magnetic moment. The isotropic part a is the contact term. The axial part b is half of the dipolar principal value of largest size, so an axial tensor has a + 2b along its axis and a − b across it. At g = 2, 28.0 MHz splits a line by 1 mT. Vzz is the electric field gradient's principal value of largest size, and η is |Vxx − Vyy|/|Vzz|. In the methods other than HSE06, b and Vzz are from the principal values whose axes lie nearest to HSE06's. An atom's spin is the net spin, in electrons, of all the space that is nearer to it than to any other atom, so a vacancy's is shared among its neighbours. The parts by angular momentum are those within its PAW sphere, which misses much of a diffuse orbital and can take in some of a neighbour's. Places are in Å from the defect's middle. They and the axes are in the Cartesian frame of the primitive cell below. A small v is a vacancy.", "notes": ["In PBEsol on the mesh a level is partly filled, or a filled one lies above an empty one, so there the state isn't a gapped ground state at this spin.", "In PBEsol the largest coupling of the atom with the most spin differs between the one k-point and the mesh by 26% of the larger, so the other methods' values may be rough too."], "structure_in_HSE06": {"in_words": "One Cd lies on a 4-fold site of Si, with 4 Si at 2.48 to 2.62 Å.", "atoms_as_element_x_y_z_spin": ["Cd 0.00 0.00 0.00 0.12", "Si 1.54 1.38 1.38 0.03", "Si -1.38 1.38 -1.54 0.03", "Si -1.38 -1.54 1.38 0.03", "Si 1.51 -1.51 -1.51 0.36"]}, "spin_on_all_atoms_by_element": {"HSE06": {"Cd": 0.12, "Si": 0.88}, "DD-PBE0": {"Cd": 0.11, "Si": 0.89}, "r²SCAN": {"Cd": 0.11, "Si": 0.89}, "PBEsol": {"Cd": 0.1, "Si": 0.9}, "PBEsol on the mesh": {"Cd": 0.11, "Si": 0.89}}, "isotopes": {"¹¹¹Cd": {"I": "1/2", "γ/2π_MHz/T": -9.069, "natural_abundance_percent": 12.8, "tests_on_radicals": {"with s-like spin": {"all_electron_a_in_HSE06_MHz": -3658, "VASP's_error_percent": {"HSE06": -2, "r²SCAN": -4, "PBEsol": 2}}, "VASP's_error_in_b_in_HSE06_percent": 3}}, "²⁹Si": {"I": "1/2", "γ/2π_MHz/T": -8.465, "natural_abundance_percent": 4.6832, "tests_on_radicals": {"with s-like spin": {"all_electron_a_in_HSE06_MHz": -416, "VASP's_error_percent": {"HSE06": 1, "r²SCAN": -5, "PBEsol": 2}}, "with pure p spin": {"all_electron_a_in_HSE06_MHz": -145, "VASP's_error_percent": {"HSE06": 3, "r²SCAN": -15, "PBEsol": 8}}, "VASP's_error_in_b_in_HSE06_percent": -1}}}, "about_the_shells": "No symmetry was imposed on the runs. The approximate point group has those of the crystal's operations that keep the nearby atoms within 0.07 Å (0.2 Å in a flexible network, if its bonds match), and the main spins and their couplings within 15%, in HSE06 or on a mesh if one was run. Spins and tensors are averaged over it, since the supercell and its k-point often have less symmetry than the defect. Where they split like nuclei by more than that, the group found is too low. A shell is the nuclei of one element that lie about as far from the defect's middle and whose principal values match within about 5% of the largest, by symmetry or by chance. Its values are their mean, and its place, neighbours and axis are those of one of them. Only the defect's own atoms, those with the most spin and the most strongly coupled are given, and none that lies nearly as close to the defect's image in the next cell. The values are for one frozen structure, whose spin can be gathered on fewer atoms than ESR finds. A real centre that hops or tunnels between like distortions shows their average, and one on another of the host's sites may differ.", "approximate_point_group": "C3v", "shells": [{"nucleus": "¹¹¹Cd", "count": 1, "role": "the defect's own", "place_Å": "0.00 0.00 0.00", "from_the_nearest_atom_with_the_most_spin_Å": 2.62, "neighbours": "4 Si at 2.48 to 2.62 Å", "spin_on_each_atom": {"HSE06": 0.124, "DD-PBE0": 0.113, "r²SCAN": 0.112, "PBEsol": 0.099, "PBEsol on the mesh": 0.107}, "spin_in_its_sphere_in_HSE06": {"s": -0.003, "p": 0.067, "d": 0.015, "f": 0.001}, "isotropic_a_MHz": {"HSE06": 138, "DD-PBE0": 92.7, "r²SCAN": 123, "PBEsol": 29.3, "PBEsol on the mesh": 42.3}, "axial_b_MHz": {"HSE06": -71.4, "DD-PBE0": -64.9, "r²SCAN": -65.8, "PBEsol": -55.7, "PBEsol on the mesh": -35.2}, "principal_values_in_HSE06_MHz": [209, 209, -5.33], "axis_of_b_in_HSE06": "0.58 -0.58 -0.58"}, {"nucleus": "²⁹Si", "count": 1, "role": "the one with the most spin in HSE06", "place_Å": "1.51 -1.51 -1.51", "neighbours": "3 Si at 2.33 Å and 1 Cd at 2.62 Å", "spin_on_each_atom": {"HSE06": 0.357, "DD-PBE0": 0.311, "r²SCAN": 0.326, "PBEsol": 0.255, "PBEsol on the mesh": 0.197}, "spin_in_its_sphere_in_HSE06": {"s": 0.016, "p": 0.139, "d": 0.001}, "isotropic_a_MHz": {"HSE06": -117, "DD-PBE0": -96.3, "r²SCAN": -123, "PBEsol": -84.1, "PBEsol on the mesh": -61.2}, "axial_b_MHz": {"HSE06": -45.1, "DD-PBE0": -39.5, "r²SCAN": -41.2, "PBEsol": -32.1, "PBEsol on the mesh": -24.2}, "principal_values_in_HSE06_MHz": [-207, -71.9, -71.9], "axis_of_b_in_HSE06": "0.58 -0.58 -0.58"}, {"nucleus": "²⁹Si", "count": 3, "place_Å": "4.14 -1.40 -4.14", "from_the_nearest_atom_with_the_most_spin_Å": 3.71, "neighbours": "4 Si at 2.35 to 2.36 Å", "spin_on_each_atom": {"HSE06": 0.034, "DD-PBE0": 0.033, "r²SCAN": 0.034, "PBEsol": 0.032, "PBEsol on the mesh": 0.025}, "spin_in_its_sphere_in_HSE06": {"s": 0.003, "p": 0.013, "d": 0.001}, "isotropic_a_MHz": {"HSE06": -21.1, "DD-PBE0": -19.0, "r²SCAN": -23.7, "PBEsol": -18.0, "PBEsol on the mesh": -13.9}, "axial_b_MHz": {"HSE06": -4.7, "DD-PBE0": -4.56, "r²SCAN": -4.66, "PBEsol": -4.19, "PBEsol on the mesh": -3.24}, "principal_values_in_HSE06_MHz": [-30.5, -16.7, -16.0], "axis_of_b_in_HSE06": "0.59 -0.55 -0.59"}, {"nucleus": "²⁹Si", "count": 3, "place_Å": "-2.68 2.68 -0.08", "from_the_nearest_atom_with_the_most_spin_Å": 6.09, "neighbours": "4 Si at 2.34 to 2.36 Å", "spin_on_each_atom": {"HSE06": 0.024, "DD-PBE0": 0.024, "r²SCAN": 0.024, "PBEsol": 0.024, "PBEsol on the mesh": 0.02}, "spin_in_its_sphere_in_HSE06": {"s": 0.001, "p": 0.009, "d": 0.001}, "isotropic_a_MHz": {"HSE06": -10.0, "DD-PBE0": -8.7, "r²SCAN": -11.8, "PBEsol": -8.12, "PBEsol on the mesh": -7.41}, "axial_b_MHz": {"HSE06": -3.19, "DD-PBE0": -3.31, "r²SCAN": -3.31, "PBEsol": -3.3, "PBEsol on the mesh": -2.3}, "principal_values_in_HSE06_MHz": [-16.4, -7.02, -6.62], "axis_of_b_in_HSE06": "0.60 -0.60 -0.53"}, {"nucleus": "²⁹Si", "count": 3, "caution": "Some of these results are doubtful; see the notes after them.", "place_Å": "-1.38 -1.54 1.38", "from_the_nearest_atom_with_the_most_spin_Å": 4.09, "neighbours": "3 Si at 2.32 to 2.34 Å and 1 Cd at 2.48 Å", "spin_on_each_atom": {"HSE06": 0.033, "DD-PBE0": 0.032, "r²SCAN": 0.032, "PBEsol": 0.03, "PBEsol on the mesh": 0.049}, "spin_in_its_sphere_in_HSE06": {"s": 0.001, "p": 0.012, "d": 0.001}, "isotropic_a_MHz": {"HSE06": -6.31, "DD-PBE0": -4.61, "r²SCAN": -7.66, "PBEsol": -4.18, "PBEsol on the mesh": -11.4}, "axial_b_MHz": {"HSE06": -4.05, "DD-PBE0": -3.99, "r²SCAN": -3.98, "PBEsol": -3.73, "PBEsol on the mesh": -5.3}, "principal_values_in_HSE06_MHz": [-14.4, -2.44, -2.09], "axis_of_b_in_HSE06": "0.69 0.24 -0.69", "notes_on_the_results": {"caution": ["Between the one k-point and the mesh, PBEsol differs by over a third in this shell's largest hyperfine coupling, so every method is rough there."]}}, {"nucleus": "²⁹Si", "count": 3, "place_Å": "5.50 -5.50 -0.04", "from_the_nearest_atom_with_the_most_spin_Å": 5.83, "neighbours": "4 Si at 2.35 to 2.36 Å", "spin_on_each_atom": {"HSE06": 0.013, "DD-PBE0": 0.014, "r²SCAN": 0.014, "PBEsol": 0.014, "PBEsol on the mesh": 0.011}, "spin_in_its_sphere_in_HSE06": {"s": 0.001, "p": 0.005}, "isotropic_a_MHz": {"HSE06": -7.83, "DD-PBE0": -7.54, "r²SCAN": -9.27, "PBEsol": -8.27, "PBEsol on the mesh": -5.78}, "axial_b_MHz": {"HSE06": -1.86, "DD-PBE0": -1.86, "r²SCAN": -1.88, "PBEsol": -1.81, "PBEsol on the mesh": -1.33}, "principal_values_in_HSE06_MHz": [-11.5, -6.13, -5.81], "axis_of_b_in_HSE06": "0.65 -0.65 0.38"}, {"nucleus": "²⁹Si", "count": 3, "place_Å": "-4.05 4.05 -1.40", "from_the_nearest_atom_with_the_most_spin_Å": 7.87, "neighbours": "4 Si at 2.35 to 2.36 Å", "spin_on_each_atom": {"HSE06": 0.011, "DD-PBE0": 0.011, "r²SCAN": 0.011, "PBEsol": 0.011, "PBEsol on the mesh": 0.012}, "spin_in_its_sphere_in_HSE06": {"s": 0.001, "p": 0.004, "d": 0.001}, "isotropic_a_MHz": {"HSE06": -5.85, "DD-PBE0": -5.29, "r²SCAN": -6.89, "PBEsol": -5.2, "PBEsol on the mesh": -5.72}, "axial_b_MHz": {"HSE06": -1.48, "DD-PBE0": -1.51, "r²SCAN": -1.52, "PBEsol": -1.5, "PBEsol on the mesh": -1.49}, "principal_values_in_HSE06_MHz": [-8.8, -4.48, -4.25], "axis_of_b_in_HSE06": "0.66 -0.66 0.37"}, {"nucleus": "²⁹Si", "count": 3, "caution": "Some of these results are doubtful; see the notes after them.", "place_Å": "0.02 -2.78 -2.78", "from_the_nearest_atom_with_the_most_spin_Å": 2.33, "neighbours": "4 Si at 2.33 to 2.36 Å", "spin_on_each_atom": {"HSE06": 0.021, "DD-PBE0": 0.022, "r²SCAN": 0.018, "PBEsol": 0.023, "PBEsol on the mesh": 0.019}, "spin_in_its_sphere_in_HSE06": {"p": 0.003, "d": 0.004}, "isotropic_a_MHz": {"HSE06": 4.48, "DD-PBE0": 3.73, "r²SCAN": 1.66, "PBEsol": 2.58, "PBEsol on the mesh": 0.11}, "axial_b_MHz": {"HSE06": -2.07, "DD-PBE0": -2.13, "r²SCAN": -2.03, "PBEsol": -2.13, "PBEsol on the mesh": -1.64}, "principal_values_in_HSE06_MHz": [7.2, 5.9, 0.34], "axis_of_b_in_HSE06": "0.06 0.71 0.71", "notes_on_the_results": {"caution": ["Between the one k-point and the mesh, PBEsol differs by over a third in this shell's largest hyperfine coupling, so every method is rough there."]}}], "agreement_between_methods": {"about": "Each is against HSE06. The overlap is 1 − Σ|s − s′|/Σ(|s| + |s′|) over all atoms, and is 1 where their spins are the same. The counts and the mean are over the shells above that have a principal value of 5 MHz or more in HSE06, and the mean is of the changes' sizes, in the principal value whose axis lies nearest to that of HSE06's largest.", "DD-PBE0": {"overlap_of_the_atoms'_spins": 0.94, "shells_with_the_same_sign_of_a": "8 of 8", "same_strongest_shell": false, "mean_change_in_the_largest_principal_value_percent": 11}, "r²SCAN": {"overlap_of_the_atoms'_spins": 0.95, "shells_with_the_same_sign_of_a": "8 of 8", "same_strongest_shell": false, "mean_change_in_the_largest_principal_value_percent": 13}, "PBEsol": {"overlap_of_the_atoms'_spins": 0.86, "shells_with_the_same_sign_of_a": "8 of 8", "same_strongest_shell": false, "mean_change_in_the_largest_principal_value_percent": 21}}, "host_crystal": {"space_group": "Fd-3m", "primitive_cell_Å": ["0.0000 2.7221 -2.7221", "-2.7221 -2.7221 0.0000", "0.0000 2.7221 2.7221"], "supercell_matrix": [[-3, -6, -3], [-3, 0, 3], [-3, 0, -3]], "nearest_image_Å": 16.3}, "run_times": ["a rough start in PBEsol or PBEsol+U, an HSE06 relaxation, and the couplings in HSE06 and then in the three other methods, and in PBEsol on a mesh, in VASP (216 atoms): 3,674 s on 32 vCPUs (Intel Xeon)."]}